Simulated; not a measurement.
{"formula": "Rb4PbO3", "space_group": "Pbca", "property": "relaxed structure and formation energy", "method": {"name": "r²SCAN", "program": "our DFT code", "known_error": "On oxides and halides in our tests, it missed measured formation enthalpies by 0.07 eV per atom and volumes by 1% on average. Its competing phases and elements may have used any of our builds. Put on one zero, their energies agreed within 0.13 meV per atom in nine of ten, but about one magnetic run in fifty ended in another state."}, "notes": ["A learned potential took the relaxation's first steps, and DFT finished it. No distortion of lower symmetry was looked for, except any that an order of spins or orbitals brings, so the crystal may be unstable against one.", "The values with spin–orbit coupling rest on a further run, with no atom moved. All the others leave it out. In our tests on six compounds, our DFT code and VASP differed by 0.01 eV per atom on average in the coupling's effect on the formation energy.", "The hull is built from a list of measured and predicted phases of these elements, in the same method. Most of those were relaxed by a learned potential and then loosely by DFT, which in a few left the potential's cell as it was.", "Without spin–orbit coupling, which lowers free atoms of Tl, Pb, Bi and Po, the cohesive energy is too high.", "A label such as Rb1 counts that element's sites, in the structure's order.", "The formation energy is relative to bcc Rb, fcc Pb and O₂ molecules.", "Our list of phases has no other structure of this formula, so none was compared.", "The gap in r²SCAN is typically 20 to 30% too narrow, by our tests."], "structure": {"cell": {"a": 6.802, "b": 11.917, "c": 19.752}, "sites": [["Rb", "8c", 0.0449, 0.1184, 0.2017], ["Rb", "8c", 0.1269, 0.6718, 0.653], ["Rb", "8c", 0.2292, 0.1895, 0.4438], ["Rb", "8c", 0.2483, 0.0569, 0.0353], ["Pb", "8c", 0.1113, 0.5645, 0.8476], ["O", "8c", 0.0373, 0.5987, 0.1574], ["O", "8c", 0.043, 0.1451, 0.5683], ["O", "8c", 0.1225, 0.0152, 0.9005]], "relaxed_in": "r²SCAN", "before_relaxation": {"source": "a measured one from the Crystallography Open Database", "space_group": "Pbca", "cell": {"a": 6.812, "b": 11.787, "c": 19.799}, "sites": [["Rb", "8c", 0.0344, 0.1184, 0.2017], ["Rb", "8c", 0.1272, 0.6726, 0.6563], ["Rb", "8c", 0.2252, 0.1896, 0.4441], ["Rb", "8c", 0.2439, 0.0582, 0.0368], ["Pb", "8c", 0.1103, 0.5681, 0.8481], ["O", "8c", 0.0378, 0.5965, 0.1578], ["O", "8c", 0.0464, 0.1518, 0.5704], ["O", "8c", 0.1261, 0.0208, 0.8999]]}}, "values": {"formation_energy_eV_per_atom": -1.306, "energy_above_hull_meV_per_atom": 0, "cohesive_energy_eV_per_atom": 3.1, "band_gap_eV": 2.65, "gap_is_direct": false, "least_direct_gap_eV": 2.7, "density_g_per_cm3": 4.95, "volume_Å3_per_atom": 25.02, "magnetic_order": "none", "formation_energy_with_spin_orbit_eV_per_atom": -1.288, "band_gap_with_spin_orbit_eV": 2.65, "least_direct_gap_with_spin_orbit_eV": 2.7, "dimensions_of_bonding": 3, "is_polar": false, "nearest_neighbours_Å": {"Pb–O": 2.17, "Rb–O": 2.73}, "neighbours": {"Rb1": "3 O (1 at 2.81, 1 at 2.85 and 1 at 2.98 Å) [RbO₃, with angles of 97, 118 and 125°]", "Rb2": "3 O (1 at 2.73, 1 at 2.80 and 1 at 2.82 Å) [RbO₃, with angles of 101, 108 and 123°]", "Rb3": "4 O at 2.78 to 2.92 Å [RbO₄, with angles of 72 to 131°; 1 more O at 3.69 Å]", "Rb4": "5 O at 2.84 to 3.05 Å", "Pb": "3 O (1 at 2.17 and 2 at 2.19 Å) [PbO₃ trigonal pyramid]", "O1, O2 and O3": "1 Pb at 2.17 to 2.19 Å and 5 Rb at 2.73 to 3.05 Å"}, "shortest_distances_of_other_pairs_Å": {"Rb–Rb": 3.45, "Rb–Pb": 3.53}, "lowest_mixture_of_other_formulas": [{"formula": "Rb6Pb2O5", "space_group": "P-1", "share_of_atoms": 0.812, "formation_energy_eV_per_atom": -1.34, "structure_is_by_analogy": true}, {"formula": "Rb2O", "space_group": "Fm-3m", "share_of_atoms": 0.188, "formation_energy_eV_per_atom": -1.059, "structure_is_from": "the Materials Project"}], "energy_above_that_mixture_meV_per_atom": -19}, "measured": ["Measured at an unlisted temperature: a = 6.812 Å, b = 11.787 Å and c = 19.799 Å (Stoll et al., Zeitschrift für anorganische und allgemeine Chemie 564, 45, 1988; COD 1541011). The relaxed volume is 0.7% larger. In the measured cell, the relaxed fractional coordinates put every atom within 0.10 Å of its measured place.", "Measured: volume 24.84 Å³/atom (diffraction)."], "notes_on_the_results": {"notes": ["The relaxed crystal is itself among the listed phases, one from the Materials Project, and the Materials Project or the COD lists a sample in its space group.", "No moments survive from a start with parallel spins.", "The band gap is indirect, from Γ to a point near k = (0.29, 0, 0). At their nearest, the two edges' k-points lie 0.27 Å⁻¹ apart. The least direct gap lies at a point near k = (0.26, 0, 0). Here k is in the reciprocal axes of the conventional cell."]}, "run_times": {"relaxation_and_ground_state": ["The learned potential PET-MAD, first guess at the structure, which DFT may not use (64 atoms): 16 s on 4 vCPUs (AMD EPYC).", "Our DFT code, r²SCAN single point, 3 runs (64 atoms): from 11 s (6 k-points) to 43 s (30 k-points) on 16 vCPUs, summing to 69 s.", "Our DFT code, r²SCAN relaxation (64 atoms, 6 k-points, 5 steps): 28 s on 16 vCPUs (Intel Xeon).", "Our DFT code, r²SCAN single point with band energies, 2 runs (64 atoms, 6 k-points): 41 s (bands at 11 k-points) and 56 s (bands at 28 k-points) on 16 vCPUs (Intel Xeon).", "Our DFT code, r²SCAN+SOC single point with band energies (64 atoms, 6 k-points, bands at 13 k-points): 65 s on 16 vCPUs (AMD EPYC).", "Together these used 70 vCPU-minutes."]}}